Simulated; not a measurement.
{"formula": "GaAl2As3", "space_group": "Cc", "property": "piezoelectric response", "method": {"name": "r²SCAN, from the Berry phases and stresses of strained cells, the Born charges and the vibrations at Γ, at 0 K", "program": "dft", "known_error": "In our tests of r²SCAN on three crystals like wurtzite, d₃₃ was 2 to 20% from the measured one, and a soft crystal's coefficients, or those whose electrons' and atoms' parts largely cancel, can be much further off."}, "notes": ["The coefficients are the independent ones of one domain, in Voigt's notation, with x along a and y in the plane of a and b. e is for a held strain, and d for a free crystal.", "The remaining notes are on the crystal's structure and ground state.", "The gap in r²SCAN is typically 20 to 30% too narrow, by our tests."], "caution": "Some of these results are doubtful; see the notes after them.", "structure": {"cell": {"a": 6.948, "b": 12.042, "c": 6.947, "beta": 109.41}, "sites": [["Ga", "4a", 0, 0.0831, 0], ["Al", "4a", 0.0002, 0.2499, 0.4999], ["Al", "4a", 0.4993, 0.0833, 0.4998], ["As", "4a", 0.3745, 0.4166, 0.1248], ["As", "4a", 0.3749, 0.25, 0.6251], ["As", "4a", 0.3752, 0.0834, 0.125]], "relaxed_in": "r²SCAN", "starting_structure": "a calculated one from the Alexandria database"}, "values": {"largest_longitudinal_e_C_per_m2": 0.14, "largest_longitudinal_d_pC_per_N": 1.2, "largest_shear_d_pC_per_N": 2.1, "size_of_hydrostatic_d_pC_per_N": 0.0, "largest_longitudinal_g_mV_m_per_N": 12.0, "largest_thickness_coupling_k2_percent": 0.1, "largest_shear_thickness_coupling_k2_percent": 0.3, "largest_clamped_film_e31f_C_per_m2": 0.12, "largest_harvesting_figure_GPa": 0.2, "e_C_per_m2": {"e11": -0.1, "e12": 0.1, "e13": 0.0, "e15": -0.07, "e24": -0.07, "e26": 0.1, "e31": -0.07, "e32": -0.07, "e33": 0.14, "e35": 0.0}, "d_pC_per_N": {"d11": -0.8, "d12": 0.8, "d13": 0.0, "d15": -1.2, "d24": -1.1, "d26": 1.7, "d31": -0.6, "d32": -0.6, "d33": 1.2, "d35": 0.0}, "elastic_constants_GPa": {"C11": 144, "C12": 45.1, "C13": 35.8, "C22": 144, "C23": 36.0, "C33": 153, "C44": 40.7, "C55": 40.5, "C66": 49.6, "C15": 12.9, "C25": -12.9, "C35": 0.0, "C46": -12.8}}, "ground_state": {"method": "r²SCAN", "program": "dft", "energy_above_hull_meV_per_atom": 3, "magnetic_order": "none"}, "notes_on_the_results": {"notes": ["The longitudinal e is largest in size along (x, y, z) = (−0.47, 0.82, 0.33), at −0.14 C/m². Of that, −0.83 comes from the electrons with the atoms held, and +0.69 from the atoms' shifts.", "A plate's most nearly longitudinal thickness vibration has a coupling k² of up to 0.1%, with the plate's normal along (x, y, z) = (−0.48, 0.82, 0.33). Along it, the static permittivity with the cell held is 11.2, and the stiffness against stretching is 153 GPa. A shear thickness vibration's k² is up to 0.3%, with the normal along (x, y, z) = (−0.29, 0.50, 0.81).", "In a film that its substrate holds in the plane, the transverse coefficient e₃₁,f, which is the charge on its faces for a stretch in the plane, is up to 0.12 C/m² in size, with the film's normal along (x, y, z) = (0.41, 0.71, 0.57). The harvesting figure e₃₁,f²/ε is up to 0.2 GPa, with the normal along (x, y, z) = (0.41, 0.71, 0.57), where the film's relative permittivity is 11.2.", "In size, the largest longitudinal d is 1.2 pC/N, along (x, y, z) = (−0.48, 0.82, 0.32). The largest voltage coefficient g of a plate with electrodes on its faces, which is d over the free crystal's permittivity, both along its normal, is 12.0 mV m/N, along (x, y, z) = (−0.48, 0.82, 0.32). The largest shear coefficient of any cut is 2.1 pC/N in size, with the field along (x, y, z) = (−0.82, 0.00, 0.58), and the shear in the plane normal to the field. The hydrostatic coefficient, which is the polarisation that an equal pressure on all sides gives, is 0.0 pC/N in size.", "The electrons' and the atoms' parts largely cancel, so e and the figures that follow from it are rough."]}, "run_times": {"this_property": ["r²SCAN DFPT Γ-point phonons, permittivity and Born charges with their ground state (12 atoms, 4×4×4 k-mesh, 8×8×8 k-mesh for the field's response in a reduced basis): 9.1 min on 16 vCPUs (AMD EPYC).", "r²SCAN single point with Berry-phase polarisation, 9 runs (12 atoms, 4×4×4 k-mesh): 20 to 29 s each on 4 vCPUs (AMD EPYC), summing to 3.6 min.", "Together these used 2.7 vCPU-hours."]}}